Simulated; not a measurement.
{"formula": "Pb2MnNpO6", "space_group": "P2_1/c", "property": "magnetic ordering temperature, exchange couplings and magnons", "method": {"name": "r²SCAN linear response, with a classical Monte Carlo", "program": "The DFT code and UppASD 6.0.2", "known_error": "On insulators it came within a fifth of the measured ordering temperature for 10 of 16 in our first test, but within a quarter for only 3 of 11 in a second, where it gave 0.5 to 5 times the measured one."}, "notes": ["The spins are turned slightly, with all the electrons free to relax, and the energy is mapped on E = −Σ J e·e over pairs of unit vectors, so a positive J favours parallel spins.", "The response is on a k-mesh of 64 points, with 212 empty bands and a smearing of 0.05 eV.", "The response leaves out the U with which the crystal was relaxed.", "The Curie–Weiss temperature is much rougher than an ordering temperature, and can have the wrong sign where couplings compete.", "For Cr, Mn, Fe and Ni, r²SCAN's couplings are about 1.1 to 1.7 times too strong (judging by Alaei et al., arXiv:2504.15764). Classical spins order too low, which partly hides that in the temperature.", "The remaining notes are on the crystal's structure and ground state.", "The ground state's moments on neptunium are the spins alone, without the orbital moments that spin–orbit coupling brings. The real moments on neptunium, and their order, may be quite different, or they may vanish.", "In our tests on oxides, the gap in r²SCAN with a U missed measured ones by 0.5 eV on average, and was about as often too wide as too narrow.", "r²SCAN+U can choose the wrong magnetic order, or give one to a crystal that really has none."], "structure": {"cell": {"a": 5.823, "b": 5.87, "c": 10.168, "beta": 124.97}, "sites": [["Pb", "4e", 0.248, 0.0302, 0.7466], ["Mn", "2a", 0, 0, 0], ["Np", "2d", 0.5, 0, 0.5], ["O", "4e", 0.1795, 0.2038, 0.4687], ["O", "4e", 0.2596, 0.7158, 0.4631], ["O", "4e", 0.3247, 0.0193, 0.2523]], "relaxed_in": "r²SCAN+U (U = 1.7 eV on Mn and 1 eV on Np)", "starting_structure": "a calculated one from the Alexandria database"}, "values": {"curie_temperature_K": null}, "ground_state": {"method": "r²SCAN+U", "program": "dft", "energy_above_hull_meV_per_atom": 73, "magnetic_order": "ferromagnetic"}, "notes_on_the_results": {"notes": ["Because of the f moments of Np, none of the figures below is given as a value.", "In this calculation it is an insulator. Its spins are Mn 4.65 and Np 1.34 μB, with what they induce around them. Spin–orbit coupling is left out, and the functional describes the f moments of Np badly, so what follows may be far from the truth.", "The chief couplings in meV, each with the first atom's number of such neighbours: Mn–Np +26.8 (4 at 4.13 Å), +26.0 (2 at 4.17 Å); Mn–Mn −2.4 (2 at 5.82 Å), −2.5 (10 at 5.87 Å).", "All of one atom's couplings add up to: Mn +133, Np +162 meV. The model fades them out between 7 and 14 Å, and each sum is of the faded ones, though the chief couplings are given whole.", "In the model this order is stable against every small turn, so no spiral, canting or other order lies lower.", "In a classical Monte Carlo (UppASD) it orders at 404 K, against 573 K in mean field. The Curie–Weiss temperature is +235 K for these classical spins.", "Magnons, by UppASD's linear spin-wave theory without anisotropy: their band is 306 meV wide, and the stiffness D of ħω = Dq² is 272 meV Å². That is an exchange stiffness A of 4.6 pJ/m.", "With the same couplings, quantum spins that all had one S would have mean-field and Curie–Weiss temperatures (S + 1)/S times as large as these classical ones. But the model's moments differ in size, and if the real spins do too, no such factor holds."]}, "run_times": {"this_property": ["r²SCAN single point (20 atoms, 60 k-points, spin-polarised, light settings): 21 s on 16 vCPUs (Intel Xeon).", "r²SCAN single point with exchange couplings (20 atoms, 64 k-points, spin-polarised): 5.2 min on 16 vCPUs (Intel Xeon).", "UppASD, classical Heisenberg Monte Carlo temperature scan with the model's ground state and spin waves (4 spins and 340 couplings per cell, supercells of some thousands of spins): 20 s on 16 vCPUs (Intel Xeon).", "Together these used 95 vCPU-minutes."]}}